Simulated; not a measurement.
{"formula": "InBi4", "space_group": "C2/m", "property": "electric field gradients and quadrupole couplings", "method": {"name": "r²SCAN+rVV10", "program": "dft", "known_error": "In our tests on 74 crystals, 83 quadrupole couplings of various elements lay typically 10% from the measured ones, and within 25% four times in five, though small ones can be far off."}, "notes": ["The gradients are for atoms at rest. Vzz is the tensor's principal value of largest size. A coupling is the size of eQVzz/h, for the isotope's tabulated quadrupole moment Q (Stone, IAEA, INDC(NDS)-0833, 2021, and for Bi arXiv:2503.19488). A site's number counts its element's sites in the structure's order. The gradients are calculated with harder PAW data than usual, which can change the gradients at elements other than Bi by about a tenth.", "Spin–orbit coupling is left out, which can move the gradients at and beside In and Bi. In our tests it moved some heavy elements' by next to nothing, and Bi's in Bi₂Se₃ by over half."], "caution": "Some of these results are doubtful; see the notes after them.", "structure": {"cell": {"a": 6.491, "b": 9.763, "c": 10.959, "beta": 104.56}, "sites": [["In", "4g", 0, 0.1924, 0], ["Bi", "4i", 0.2567, 0, 0.5093], ["Bi", "4i", 0.2964, 0, 0.8929], ["Bi", "8j", 0.175, 0.2456, 0.2998]], "relaxed_in": "r²SCAN+rVV10", "starting_structure": "a calculated one from the Alexandria database"}, "values": {"sites": {"In": {"Vzz_1e21_V_per_m2": 3.57, "asymmetry": 0.85, "isotope": "115In", "quadrupole_coupling_size_MHz": 66.6, "highest_NQR_line_MHz": 10.4}, "Bi1": {"Vzz_1e21_V_per_m2": 9.37, "asymmetry": 0.44, "Vzz_axis": "along b", "isotope": "209Bi", "quadrupole_coupling_size_MHz": 95.6, "highest_NQR_line_MHz": 15.7}, "Bi2": {"Vzz_1e21_V_per_m2": -25.2, "asymmetry": 0.12, "Vzz_axis": "at 83° to its shortest bond (to Bi)", "isotope": "209Bi", "quadrupole_coupling_size_MHz": 257, "highest_NQR_line_MHz": 42.8}, "Bi3": {"Vzz_1e21_V_per_m2": 12.2, "asymmetry": 0.64, "Vzz_axis": "at 80° to its shortest bond (to Bi)", "isotope": "209Bi", "quadrupole_coupling_size_MHz": 124, "highest_NQR_line_MHz": 20.0}}}, "ground_state": {"method": "r²SCAN+rVV10", "program": "dft", "energy_above_hull_meV_per_atom": 105, "magnetic_order": "none"}, "notes_on_the_results": {"notes": ["At Bi3, a coarser mesh of k-points changes the gradient by 15%.", "By Löwdin's projections, Bi1's p orbital along the axis of Vzz holds 0.99 electrons, and the two across it 1.05 each on average; Bi2's p orbital along the axis of Vzz holds 1.10 electrons, and the two across it 0.97 each on average; Bi3's p orbital along the axis of Vzz holds 1.00 electrons, and the two across it 1.06 each on average. These counts move charge from anions to cations, so they compare only between sites with like neighbours, and to about 0.03 electron. In our tests an imbalance of under 0.2 electron followed the gradient poorly.", "At In, a coarser mesh of k-points may change the gradient by up to a quarter, or by 0.04 × 10²¹ V/m² where it is small.", "Where the asymmetry is near 1, Vzz's sign and axis say little.", "The remaining notes are on the crystal's structure and ground state.", "The crystal's relaxation moved far from the starting structure."]}, "run_times": {"this_property": ["r²SCAN+rVV10 single point with electric field gradients, 2 runs (10 atoms, 800 eV cutoff): 80 s (600 k-points) and 2.4 min (1,200 k-points) on 16 vCPUs (AMD EPYC).", "r²SCAN+rVV10 single point (10 atoms, 288 k-points): 16 s on 16 vCPUs (AMD EPYC).", "Together these used 63 vCPU-minutes."]}}